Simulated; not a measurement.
{"formula": "Ag2HgGeTe2S2", "space_group": "C2", "property": "point defect", "of": {"defect": "F on S's site"}, "method": {"name": "DD-RSH-CAM supercell at one k-point, with the atoms held where r²SCAN+rVV10 left them after a search in PBEsol, and corrected for its size", "program": "VASP 6.6.1, with our DFT code for the band gap and the permittivities, and pydefect 0.10.1 for the correction", "known_error": "Seventeen donors' levels were 0.19 eV from measured ones on average, but the six deeper than 0.1 eV were 0.4 off and the worst 1.7."}, "notes": ["Those differ slightly, which adds to the error of any difference between the runs, and can by itself fail a check.", "Charges from +1 to −1 were calculated, in a supercell of 48 atoms whose images lie 11.2 Å apart. There, at one mean-value k-point, away from Γ, VASP relaxed eleven defect structures with PBEsol, and then, with r²SCAN+rVV10, the best at each charge that the defect held. A relaxation stops, often at its first step in the second functional, once it is predicted to gain under 4 meV more in the first or 8 meV in the second, and that gain is counted. One that runs out of steps may have up to 50 meV left. The size correction (after Kumagai and Oba) uses a static permittivity of 12.4 to 16.5 by axis, from our DFT code's perturbation theory with r²SCAN. That functional gives this crystal a direct gap of only 0.45 eV, so the permittivity is a rough one, from a coarse k-mesh that avoids the points of high symmetry.", "Only the nearest neighbours are listed, so longer bonds may be left out.", "A shallow level's depth isn't the hybrid's own, since the model takes its mass and permittivity from the study in r²SCAN.", "The remaining notes are on the crystal's structure and ground state.", "r²SCAN+rVV10 puts Cu's and Ag's filled d levels too high, so such a compound's gap is typically 0.6 to 1.1 eV too narrow, and can close.", "With spin–orbit coupling a gap in r²SCAN+rVV10 is usually too narrow, so it needn't be nearer the real one than the gap without."], "caution": "Some of these results are doubtful; see the notes after them.", "values": {"host_band_gap_eV": 1.01, "stable_charges": [1, 0], "transition_levels": [{"charges": "+1/0", "above_valence_band_eV": 1.01, "below_conduction_band_eV": 0.0, "kind": "shallow donor"}]}, "structure": {"cell": {"a": 13.286, "b": 5.929, "c": 5.912, "beta": 114.69}, "sites": [["Ag", "4c", 0.245, 0, 0.3191], ["Hg", "2a", 0, 0.4226, 0], ["Ge", "2b", 0, 0.9197, 0.5], ["Te", "4c", 0.139, 0.1829, 0.8427], ["S", "4c", 0.1063, 0.7268, 0.3582]], "relaxed_in": "r²SCAN+rVV10", "starting_structure": "a calculated one from the Open Quantum Materials Database"}, "ground_state": {"method": "r²SCAN+rVV10", "program": "our DFT code", "energy_above_hull_meV_per_atom": 47, "magnetic_order": "none"}, "notes_on_the_results": {"notes": ["VASP then ran DD-RSH-CAM on three of the defect's structures and on the perfect cell, with the atoms held. Those are the states that were stable in r²SCAN or might become so, and the hybrid hasn't tested any other charge. The valence-band top is the perfect cell's highest level, moved by r²SCAN's step from its k-point to the true top, and the gap of 1.0 eV is DD-RSH-CAM's by our DFT code. These values leave out spin–orbit coupling, which narrows the ground state's gap by 0.11 eV. DD-RSH-CAM's share of exact exchange falls from 100% at short range to 10% at long range, which is the inverse of the crystal's electronic permittivity, and is half way between at 0.4 Å.", "As the Fermi level rises through the gap, the defect's charge goes from +1 to 0. (+1/0) is shallow: no deeper state of its electron was found, and a hydrogen-like model with a calculated band mass of 0.13 free-electron masses binds it by under 0.01 eV. No negative state was found to be stable in the gap (though the crossing (+1/−1) lies only 0.16 eV inside the conduction band).", "Counting from the valence-band top, the study from r²SCAN+rVV10's energies, in HSE06's gap of 0.9 eV, has (+1/0) shallow, under 0.01 eV from the conduction-band bottom by a hydrogen-like model.", "At a charge of +1, it has 1 Ge at 1.78 Å, where S had 1 Ge at 2.24 Å, 2 Ag at 2.49 to 2.53 Å and 1 Hg at 2.69 Å (of which 2 Ag are now 3.62 to 3.68 Å away and 1 Hg is now 3.28 Å away), and lies 0.7 Å off the site, and 2 Ag atoms have moved 0.7 to 0.8 Å away from the defect's site.", "In DD-RSH-CAM some of the charge is in a band at a charge of 0, so that state is left out.", "At a charge of +1, DD-RSH-CAM leaves a force of 0.8 eV/Å, net of any in the perfect cell, on an atom, so that state might gain up to some tenths of an eV by relaxing.", "These further numbers aren't settled. A state at a charge of 0 isn't counted, since some of the charge is in a band. If it is counted, then by DD-RSH-CAM's own states, at +1, 0 and −1, (+1/0) lies 0.69 eV inside the conduction band. The energy of so spread an electron depends on the cell. At its one k-point, the perfect crystal's lowest empty level lies 0.86 eV above the conduction-band bottom, and the electron gains up to 0.16 eV by exchange with itself."]}, "run_times": {"this_property": ["Our DFT code, r²SCAN DFPT permittivity and Born charges with their ground state (8 atoms, 200 k-points, further k-points of its own for the field's response): 2.1 min on 16 vCPUs (Intel Xeon).", "Our DFT code, RPA@r²SCAN dielectric matrix at one q-point with its ground state (8 atoms, 4 k-points, 883 empty bands, 150 eV screening cutoff): 19 s on 16 vCPUs (AMD EPYC).", "Our DFT code, DD-RSH-CAM single point (8 atoms, 75 k-points): 1.8 min on 16 vCPUs (Intel Xeon).", "Our DFT code, DD-RSH-CAM's screened stand-in single point with band energies (8 atoms, 75 k-points, bands at 3 k-points): 2.4 min on 16 vCPUs (Intel Xeon).", "Our DFT code, r²SCAN single point, 2 runs (8 atoms): 6 s (48 k-points) and 11 s (200 k-points) on 4 vCPUs.", "Our DFT code, r²SCAN single point with band energies, 4 runs (8 atoms): from 11 s (120 k-points, bands at 10 k-points) to 35 s (120 k-points, bands at 179 k-points) on 4 vCPUs (Intel Xeon), summing to 83 s.", "Our DFT code, HSE06 single point with band energies (8 atoms, 75 k-points, bands at 3 k-points): 81 s on 16 vCPUs (AMD EPYC).", "Our DFT code, HSE06 single point (8 atoms, 75 k-points): 70 s on 16 vCPUs (AMD EPYC).", "Our DFT code, r²SCAN DFPT permittivity and Born charges with their ground state (8 atoms, 42 k-points): 4.3 min on 4 vCPUs (Intel Xeon 6975P-C).", "Our DFT code, r²SCAN DFPT Γ-point phonons with their ground state (8 atoms, 42 k-points): 33 min on 4 vCPUs (Intel Xeon 6975P-C).", "pydefect, finite-size charge corrections, 13 runs: 2 to 3 s each on 4 vCPUs (AMD EPYC), summing to 31 s.", "Its runs, timed or not, include those on the perfect crystal, and the semilocal search for the defect's structures."]}}